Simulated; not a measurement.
{"formula": "Li4HfVO6", "space_group": "C2", "property": "electric field gradients and quadrupole couplings", "method": {"name": "r²SCAN+U (U = 1 eV on V)", "program": "dft", "known_error": "In our tests on 74 crystals, none a known magnet or with a U, 83 quadrupole couplings lay typically 10% from the measured ones, but small ones can be far off, and in four salts with nearly degenerate d orbitals Fe's Mössbauer splittings were mostly 1.6 to 3 times too large."}, "notes": ["The gradients are for atoms at rest. Vzz is the tensor's principal value of largest size. A coupling is the size of eQVzz/h, for the isotope's tabulated quadrupole moment Q (Stone, IAEA, INDC(NDS)-0833, 2021). A site's number counts its element's sites in the structure's order.", "Spin–orbit coupling is left out, which can move the gradients at and beside Hf. In our tests it moved some heavy elements' by next to nothing, and Bi's in Bi₂Se₃ by over half.", "The gradients are those of the magnetic state, whose order, uneven filling of the orbitals or slight distortion can give a site a gradient or an asymmetry that the structure's symmetry forbids. Where it makes a site's atoms differ, the largest is given. An NQR line leaves out the hyperfine field of that order, which would split it.", "The remaining notes are on the crystal's structure and ground state.", "r²SCAN+U can choose the wrong magnetic order, or give one to a crystal that really has none.", "A U can give moments to a compound with one d electron that really has none, as it does the metal SrVO₃, and VO₂, whose ions really pair."], "caution": "Some of these results are doubtful; see the notes after them.", "values": {"sites": {"Li1": {"Vzz_1e21_V_per_m2": 0.105, "asymmetry": 0.88, "isotope": "7Li", "quadrupole_coupling_size_MHz": 0.101, "highest_NQR_line_MHz": 0.057}, "Li2": {"Vzz_1e21_V_per_m2": 0.155, "asymmetry": 0.26, "isotope": "7Li", "quadrupole_coupling_size_MHz": 0.15, "highest_NQR_line_MHz": 0.076}, "Li3": {"Vzz_1e21_V_per_m2": -0.13, "asymmetry": 0.03, "isotope": "7Li", "quadrupole_coupling_size_MHz": 0.125, "highest_NQR_line_MHz": 0.063}, "Li4": {"Vzz_1e21_V_per_m2": -0.029, "asymmetry": 0.33, "isotope": "7Li", "quadrupole_coupling_size_MHz": 0.028, "highest_NQR_line_MHz": 0.014}, "Hf": {"Vzz_1e21_V_per_m2": 11.5, "asymmetry": 0.75, "isotope": "177Hf", "quadrupole_coupling_size_MHz": 935, "highest_NQR_line_MHz": 188}, "V": {"Vzz_1e21_V_per_m2": 5.29, "asymmetry": 0.12, "Vzz_axis": "towards a neighbouring O", "isotope": "51V", "quadrupole_coupling_size_MHz": 6.65, "highest_NQR_line_MHz": 1.42}, "O1": {"Vzz_1e21_V_per_m2": 3.25, "asymmetry": 0.65, "isotope": "17O", "quadrupole_coupling_size_MHz": 2.01, "highest_NQR_line_MHz": 0.565}, "O2": {"Vzz_1e21_V_per_m2": 1.02, "asymmetry": 0.68, "isotope": "17O", "quadrupole_coupling_size_MHz": 0.63, "highest_NQR_line_MHz": 0.176}, "O3": {"Vzz_1e21_V_per_m2": 3.22, "asymmetry": 0.42, "isotope": "17O", "quadrupole_coupling_size_MHz": 1.99, "highest_NQR_line_MHz": 0.579}}}, "structure": {"cell": {"a": 5.14, "b": 9.017, "c": 5.086, "beta": 108.63}, "sites": [["Li", "2a", 0, 0, 0], ["Li", "2a", 0, 0.3117, 0], ["Li", "2a", 0, 0.6778, 0], ["Li", "2b", 0, 0.1572, 0.5], ["Hf", "2b", 0, 0.4979, 0.5], ["V", "2b", 0, 0.8271, 0.5], ["O", "4c", 0.227, 0.6652, 0.7391], ["O", "4c", 0.2315, 0.8307, 0.2786], ["O", "4c", 0.2407, 0.9787, 0.733]], "relaxed_in": "r²SCAN+U (U = 1 eV on V)", "starting_structure": "a calculated one from the Open Quantum Materials Database"}, "ground_state": {"method": "r²SCAN+U", "program": "dft", "energy_above_hull_meV_per_atom": 46, "magnetic_order": "antiferromagnetic", "kind_of_order_is_decided_in_this_method": false}, "notes_on_the_results": {"notes": ["By Löwdin's projections, V's d orbitals hold 3.19 electrons, and dxy + dx²−y² − (dxz + dyz)/2 − dz² is +0.62, with z along the axis of Vzz. These counts move charge from anions to cations, so they compare only between sites with like neighbours, and to about 0.03 electron. A positive imbalance makes Vzz more positive, but uneven p orbitals, which aren't counted, often outweigh it.", "Where the asymmetry is near 1, Vzz's sign and axis say little.", "The remaining notes are on the crystal's structure and ground state.", "The magnetic order is undecided, since the lowest states are too close to rank with confidence.", "The gap depends on the order: in r²SCAN+U and on the same k-points, another state, with a net moment of 1.0 μB per formula unit, has a gap that is 0.14 eV narrower.", "The electrons with a U may settle in several states, and this is the lowest that a search found in this cell."]}, "run_times": {"this_property": ["r²SCAN+U single point with electric field gradients (24 atoms, 192 k-points, spin-polarised): 23 s on 16 vCPUs (AMD EPYC).", "r²SCAN+U single point (24 atoms, 192 k-points, spin-polarised): 65 s on 16 vCPUs (Intel Xeon).", "Together these used 23 vCPU-minutes."]}}